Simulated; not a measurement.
{"formula": "Zr6TaZn5", "space_group": "Immm", "property": "orbital make-up of the electronic states", "method": {"name": "r²SCAN, with Löwdin's projections of the states", "program": "our DFT code", "known_error": "In our tests on 61 crystals, our DFT code and VASP agreed within 0.05 eV on a centre and 1 point on a share nine times in ten, but another choice of orbitals often changes a share by 10 to 60% of itself, and typically moves a centre by 0.1 eV, or by 0.3 for an early metal's d and 0.7 for a metal's p."}, "notes": ["Our DFT code projects the states on free atoms' orbitals, made orthogonal by Löwdin's method, and our own script averages over energy, so counts and shares are approximate.", "A shell's centre is the mean energy of the middle 80% of its filled states, over all its element's atoms, and its marks are the means around their 10% and 90% points. Its count includes its share of the bonds, so a formally empty shell has one too.", "In our tests against measurement (in arXiv:1505.05245 and arXiv:2007.11150), r²SCAN put the d states of Zn and Cd 1.6 to 3.2 eV too high.", "Energies are from the Fermi level, and states are counted down to −17 eV. A shell may have gaps between its marks, so its centre is a mean and needn't be a level. Weight in a distant band can pull a mark far out, and the centre too.", "Densities of states are of both spins, and are converged to about 5%, except beside narrow peaks and in dips. Those at the Fermi level are averaged over about 0.1 eV, so beside a steep edge they take in its tail.", "The rest of the states lies in shells that aren't named, such as most elements' outer s, or in no orbital, as between the atoms. Most metals' empty p shells aren't projected on, so their neighbours' counts and shares take in part of that weight.", "These states are calculated without spin–orbit coupling, which would split Ta 5d."], "values": {"filled_shells": {"Zr 4d": {"electrons_per_atom": 3.4, "centre_eV": -1.5, "lower_mark_eV": -4.5, "upper_mark_eV": -0.2}, "Ta 5d": {"electrons_per_atom": 4.3, "centre_eV": -1.08, "lower_mark_eV": -3.0, "upper_mark_eV": -0.2}, "Zn 3d": {"electrons_per_atom": 9.9, "centre_eV": -7.07, "lower_mark_eV": -7.2, "upper_mark_eV": -6.9}}, "states_at_the_fermi_level_per_eV_per_atom": 0.96, "mean_states_per_eV_per_atom_in_ranges_from_the_fermi_level": {"−1.5 to 0 eV": 0.97, "−0.3 to 0 eV": 1.19, "0 to 0.3 eV": 0.61, "0 to 1.5 eV": 0.6}, "shares_at_the_fermi_level_percent": {"Zr 4d": 59, "Ta 5d": 14, "Zn 3d": 1, "the rest": 26}, "states_at_the_fermi_level_per_eV_per_atom_of_its_element": {"Zr 4d": 1.13, "Ta 5d": 1.62, "Zn 3d": 0.018}}, "structure": {"cell": {"a": 4.752, "b": 6.657, "c": 14.248}, "sites": [["Zr", "4g", 0, 0.2524, 0], ["Zr", "8l", 0, 0.2497, 0.3329], ["Ta", "2b", 0, 0.5, 0.5], ["Zn", "2c", 0.5, 0.5, 0], ["Zn", "4i", 0, 0, 0.162], ["Zn", "4j", 0.5, 0, 0.3324]], "relaxed_in": "r²SCAN", "starting_structure": "a calculated one from the Alexandria database"}, "ground_state": {"method": "r²SCAN", "program": "our DFT code", "energy_above_hull_meV_per_atom": 48, "magnetic_order": "none"}, "notes_on_the_results": {"notes": ["Within 1.5 eV of the Fermi level the density of states, per eV and atom and averaged over about 0.1 eV, is highest (1.46) at −0.40 eV. It stays above half of that from −0.93 to +0.08 eV. Within 1.5 eV of the Fermi level it is lowest (0.20) at +0.55 eV."]}, "run_times": {"this_property": ["Our DFT code, r²SCAN single point with density of states (12 atoms, 8×8×8 k-mesh, 15×15×15 k-mesh for the density of states): 52 s on 16 vCPUs (AMD EPYC)."]}}